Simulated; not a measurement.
{"formula": "Y11Pd4Al9", "space_group": "Cmmm", "property": "plasma frequency and Fermi velocity", "method": {"name": "r²SCAN", "program": "The DFT code and BoltzTraP2 26.3.1", "known_error": "In our tests on 28 metals, its plasma frequencies missed the measured ones by 13% in the median and were mostly too high, most of all in the magnets Fe and FeSn, at 1.7 and 2.6 times the measured."}, "notes": ["BoltzTraP2 interpolated the bands from 1151 irreducible k-points. The sums over the Fermi surface are at 300 K, without spin–orbit coupling. The plasma frequency is Drude's, unscreened. All electrons are taken to have one mean free path λ, which isn't calculated. Correlations that make electrons heavier are left out."], "structure": {"cell": {"a": 14.148, "b": 21.29, "c": 3.601}, "sites": [["Y", "2a", 0, 0, 0], ["Y", "4g", 0.3054, 0, 0], ["Y", "4i", 0, 0.1624, 0], ["Y", "4i", 0, 0.3708, 0], ["Y", "8p", 0.2371, 0.1733, 0], ["Pd", "8q", 0.1554, 0.3976, 0.5], ["Al", "2c", 0.5, 0, 0.5], ["Al", "8q", 0.1007, 0.2659, 0.5], ["Al", "8q", 0.1472, 0.0687, 0.5]], "relaxed_in": "r²SCAN", "starting_structure": "a calculated one from the Alexandria database"}, "values": {"plasma_frequency_eV": 2.55, "rms_fermi_velocity_1e5_m_per_s": 3.45, "resistivity_times_mean_free_path_1e-16_ohm_m2": 28.8, "lowest_plasma_frequency_eV": 1.45, "highest_plasma_frequency_eV": 3.74, "resistivity_times_mean_free_path_along_best_axis_1e-16_ohm_m2": 14.3, "resistivity_times_mean_free_path_along_worst_axis_1e-16_ohm_m2": 68.3}, "ground_state": {"method": "r²SCAN", "program": "dft", "energy_above_hull_meV_per_atom": 13, "magnetic_order": "none"}, "notes_on_the_results": {"notes": ["The plasma frequency is 3.74 eV along c, 1.87 along a and 1.45 along b, with a root mean square of 2.55. On their own k-mesh, these sums have 0.47 states per eV and atom at the Fermi level.", "The resistivity times λ is 14.3 × 10⁻¹⁶ Ω m² along c, 51.3 along a and 68.3 along b, with a harmonic mean of 28.8."]}, "run_times": {"this_property": ["r²SCAN single point with band energies, 10 runs (24 atoms, 99 k-points): from 18 s (bands at 36 k-points) to 73 s (bands at 575 k-points) on 16 vCPUs (AMD EPYC), summing to 8.8 min.", "BoltzTraP2, band interpolation and Boltzmann transport, 5 runs (24 atoms, 14 bands): from 4 s (36 irreducible k-points) to 11 s (1,151 irreducible k-points) on 4 vCPUs (AMD EPYC), summing to 29 s.", "Together these used 2.4 vCPU-hours."]}}